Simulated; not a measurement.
{"formula": "CrPt6Sb", "space_group": "P4/mmm", "property": "magnetic ground state among collinear orders", "method": {"name": "r²SCAN", "program": "dft", "known_error": "On metals of V to Ni other than oxides and halides in our tests, it told rightly whether a magnet has a net moment or is an antiferromagnet in 82 of 96, made strong magnets' net moments 14% too large on average, and gave moments to 13 of 22 that have no magnetic order. Its competing phases and elements may have used any of our builds. Put on one zero, their energies agreed within 0.13 meV per atom in nine of ten, but about one magnetic run in fifty ended in another state."}, "notes": ["The moments are spins alone, and a site's is that within a sphere whose radius is about 0.4 of its atom's shortest bond.", "A label such as Pt1 counts that element's sites, in the structure's order.", "The values with spin–orbit coupling rest on a further run, with no atom moved and the spins started along c. All the others leave it out.", "The polarisation is averaged over about 0.1 eV.", "Moments that are too large can reverse the polarisation's sign, as they do in iron.", "r²SCAN puts the magnetic metals Cr, Fe and Co too low in energy beside many of their compounds, so one that has been made can seem unstable, most of all where that element is among its competing phases.", "In our tests r²SCAN made most magnetic metals' net moments too large, a few by over half. A weak moment can be several times too large, and even a large one may not be real."], "caution": "Some of these results are doubtful; see the notes after them.", "structure": {"cell": {"a": 3.961, "c": 8.025}, "sites": [["Cr", "1a", 0, 0, 0], ["Pt", "1c", 0.5, 0.5, 0], ["Pt", "1d", 0.5, 0.5, 0.5], ["Pt", "4i", 0, 0.5, 0.2409], ["Sb", "1b", 0, 0, 0.5]], "relaxed_in": "r²SCAN", "starting_structure": "a calculated one from the Alexandria database"}, "values": {"magnetic_order": "ferromagnetic", "kind_of_order_is_decided_in_this_method": true, "net_moment_μB_per_formula_unit": 3.89, "magnetisation_T": 0.36, "site_moments_μB": {"Cr": 3.31, "Pt1": 0.06, "Pt2": 0.1, "Pt3": 0.07}, "spin_polarisation_at_fermi_level_percent": 51, "with_spin_orbit": {"sizes_of_spin_moments_μB": {"Cr": 3.28}, "net_spin_moment_μB_per_formula_unit": 3.73}, "without_it_on_the_same_k_points": {"sizes_of_spin_moments_μB": {"Cr": 3.29}, "net_spin_moment_μB_per_formula_unit": 3.82}, "list_of_orders": [{"order": "parallel spins", "energy_meV_per_magnetic_atom": 0}, {"order": "spins opposed in none of the Cr–Cr pairs at 3.96 Å and half at 8.02 Å", "energy_meV_per_magnetic_atom": 14.0}, {"order": "spins opposed in all of the Cr–Cr pairs at 3.96 Å and all at 8.02 Å", "energy_meV_per_magnetic_atom": 16.9}, {"order": "spins opposed in none of the Cr–Cr pairs at 3.96 Å and all at 8.02 Å", "energy_meV_per_magnetic_atom": 17.7}]}, "ground_state": {"method": "r²SCAN", "program": "dft", "energy_above_hull_meV_per_atom": 59}, "notes_on_the_results": {"notes": ["By their coarse meshes of k-points, the list's energies can be several meV off.", "This is the lowest state found from seven collinear starts. The list's distances and energies, per Cr, are from rougher runs with fewer k-points, on the structure relaxed from parallel spins. With the two compared states relaxed and with the full k-points, the best other state of short period (spins opposed in all of the pairs at 3.96 Å and all at 8.02 Å) lies 16.8 meV per Cr higher. An order that turns over less often, as with two layers up and two down, or unevenly, as with one spin in four, lies closer to parallel spins, at +12.9 meV per Cr with the full k-points, but isn't counted as the best other state. The list leaves out further states, from +35 up."]}}